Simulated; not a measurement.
{"formula": "Sc6Ni2Rh", "space_group": "Immm", "property": "optical response and colour of a metal", "method": {"name": "r²SCAN", "program": "dft", "known_error": "In our tests on 21 metals, its reflectance near 633 nm missed the measured one by 4 percentage points in the median, but by 19 to 28 in copper, TiN and AuAl₂, and in an earlier test by 38 in VN."}, "notes": ["The spectrum is that of independent particles, without local fields or spin–orbit coupling. The free electrons' damping isn't calculated, but taken as 0.1 eV. The transitions between bands are smeared by 0.1 eV, and their lifetimes, which would smooth peaks and dips, are left out.", "A reflectance is a flat surface's at normal incidence, and the colour is that of its mirror reflection in daylight. They and ε are means over polarisations. The film is free-standing and has that mean ε, and the sunlight is AM1.5G. The sphere is far smaller than the wavelength, and a value for a range is a mean over photon energy.", "The lowest plasmon is taken as the first energy at which ε₁ rises through zero with an ε₂ under 2, or under 5 if that zero is sharp. The strongest peak of energy loss can lie far higher. Over 8 eV ε₁ often grazes zero, so the plasmon can be many eV wide, and another zero could have counted. Its energy hasn't been tested against measurement."], "structure": {"cell": {"a": 8.586, "b": 8.763, "c": 9.031}, "sites": [["Sc", "8l", 0, 0.1736, 0.2013], ["Sc", "8m", 0.3218, 0, 0.2623], ["Sc", "8n", 0.3081, 0.258, 0], ["Ni", "4e", 0.1509, 0, 0], ["Ni", "4g", 0, 0.3742, 0], ["Rh", "2b", 0, 0.5, 0.5], ["Rh", "2c", 0.5, 0.5, 0]], "relaxed_in": "r²SCAN", "starting_structure": "a calculated one from the Alexandria database"}, "values": {"unscreened_plasma_energy_of_free_electrons_eV": 2.0, "least_unscreened_plasma_energy_over_polarisations_eV": 1.73, "polarisation_of_plasmon_and_onset": "along b", "lowest_plasmon_eV": 12.26, "interband_onset_eV": null, "reflectance_percent": {"450 nm": 49, "550 nm": 56, "633 nm": 57, "650 nm": 56}, "permittivity_at_633_nm": {"ε1": -0.01, "ε2": 24}, "interband_ε2": {"0.5 eV": 59, "0.75 eV": 40, "1 eV": 27, "1.25 eV": 29, "1.5 eV": 27, "2 eV": 24, "3 eV": 13, "5 eV": 6.8}, "plasmonic_quality_−ε1/ε2_at_633_nm": 0.0, "colour_CIELAB": {"L*": 79, "a*": 1, "b*": 6, "C*": 6}, "sunlight_absorbed_by_an_opaque_piece_percent": 44, "daylight_through_a_10_nm_film_percent": 23, "width_of_hyperbolic_range_eV": 0.0, "absorption_of_a_small_sphere_in_water_um2_per_um3": {"400 to 700 nm": 16, "700 to 1350 nm": 4.8}, "mean_interband_ε2_from_800_to_2500_nm": 34}, "ground_state": {"method": "r²SCAN", "program": "dft", "energy_above_hull_meV_per_atom": 10, "magnetic_order": "none"}, "notes_on_the_results": {"notes": ["The free electrons' plasma energy is 2.00 eV (1.7 along a, 2.2 along b and 2.0 along c). The plasmon is given for light polarised along b, where the crystal conducts best. That polarisation's ε₁ first rises through zero at 0.38 eV, but with an ε₂ of 94 that is too damped to count as a plasmon. The lowest zero that is sharp, or has little loss, is the plasmon at 12.26 eV.", "For light polarised along b, the ε₂ of the transitions between bands is already over 1 at 0.3 eV, the lowest energy that is looked at, so no onset is given. A clear window, in which it stays under 1 just above the plasmon, is looked for only where the plasmon lies under 5 eV.", "At 633 nm, by axis, ε is 2.9 + 25i along a, −1.1 + 27i along b and −1.8 + 20i along c. Depending on the polarisation, it reflects 56% along a, 59% along b and 55% along c, a contrast of 4 points.", "The absorption of a small sphere of it in water has no strong, clear peak between 0.5 and 5 eV, but rises to 79 μm² per μm³ by 5 eV. The sphere's plasmon needs ε₁ near −3.5 and a small ε₂.", "From 2.42 eV to 3.07 eV, ε₁ is negative for one polarisation and positive for another, and that is the widest of several such stretches. But to count as hyperbolic it has to be larger in size than ε₂ in both, and no such range is 0.05 eV wide. Within that stretch it comes nearest at 2.80 eV, where ε is −2.5 + 15i along a, −2.7 + 13i along b and 2.2 + 13i along c."]}, "run_times": {"this_property": ["r²SCAN single point with independent-particle optics (18 atoms, 192 k-points, 48-point k-mesh for the optics, 309 bands, k·p interpolation between the k-points): 70 s on 16 vCPUs (AMD EPYC)."]}}